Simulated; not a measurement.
{"molecule": "RuBr2(CO)3", "what": "How dibromotricarbonylruthenium ionises, takes up an electron and breaks into ions, in the gas", "formula": "C3Br2O3Ru", "ligands": {"CO": "carbonyl"}, "about": "Each species is calculated as one molecule in vacuum, in its lowest form found. Molecules are chosen to fill series, and some have never been made.", "series": ["The ions of MBr2(CO)3, in the gas", "The ions of Ru(CO)3X2, in the gas", "The ions of RuBrₙ(CO)3, in the gas", "The ions of RuBr2(CO)ₙ, in the gas", "Ions by the loss of Br from MBr2(CO)3, in the gas", "Ions by the loss of X from Ru(CO)3X2, in the gas", "Ions by the loss of Br from RuBr2(CO)ₙ, in the gas", "Ions by the loss of CO from MBr2(CO)3, in the gas", "Ions by the loss of CO from Ru(CO)3X2, in the gas", "Ions by the loss of CO from RuBrₙ(CO)3, in the gas", "Ions by the loss of CO from RuBr2(CO)ₙ, in the gas"], "method": {"program": "PySCF 2.15.1, with density fitting. Our own code converges most of its orbitals, by direct minimisation, moves the atoms, and does some of its sums in a faster order.", "structures": "Relaxed in ωB97X-D3(BJ) and def2-TZVP (def2-SVP on C and H past 12 atoms), with core potentials beyond Kr, and with diffuse s and p functions for an anion. Differences of its forces gave the harmonic vibrations. Hirshfeld's charges and spins rest on spherical, spin-restricted Hartree–Fock atoms in their ground configurations, with fractional fillings.", "search": "A neutral's shapes, conformers and spins were searched with the learned potential OrbMol-v2, and then with DFT. Each ion was relaxed in its likely spins, first in def2-SVP, from the neutral's structure, from forms that the potential proposed and, with up to 8 atoms, from stretched and bent ones. It's the lowest form that any start reached, even if its bonds changed. Other isomers weren't searched for, and may lie lower. For RuBr2(CO)3⁺, a low form with other bonds that the search had passed over was then tried in ωB97M-V. Whatever its spin, such a further form is given only if, with the shared terms, it's over 0.05 eV below the first in ωB97M-V, and below it in another functional too.", "energies": "Differences of single points on those structures, with all electrons and scalar relativity (X2C), in x2c-TZVPPall with diffuse s, p and d functions (on H, x2c-TZVPall with a diffuse s). Each electronic state is the lowest found in ωB97X-D3(BJ), and the other methods start from it. Open shells are unrestricted, and so is a singlet where that was found to lower it. The main method is ωB97M-V, whose VV10 term is added after convergence, and B2GP-PLYP is a double hybrid. Each species has the spin that is lowest in ωB97M-V, unless all three other functionals put another lower. PBE0, and r²SCAN more so, tend to spread a hole or an extra electron too widely, which makes such ions too stable. An anion counts only if it holds its electron, in ωB97M-V and at its own structure, since the energy of one that doesn't depends on the basis.", "shared_terms": "Every method's value includes the same spin–orbit shift, from two-component X2C with Boettger's screening, in a split-valence basis, with 30% exact and 70% non-collinear Slater exchange, whose spin part is scaled where a transition metal's spin would otherwise change. In tests that scaling itself lowered a state by up to 0.14 eV (2% of an ionisation energy), and which states had it isn't recorded. The shift can also miss much of a degenerate level's lowering, which matters most in small radicals of heavy metals. Adiabatic values and thresholds are for 0 K, with the same unscaled zero-point energies. Vertical ones have none. An affinity is positive where the anion lies below the neutral.", "neutrals_whose_search_was_refined_in_PBE0-D3(BJ)_in_dft": ["CO"]}, "checks_against_measurements": ["On 24 measured vertical ionisation energies of transition metals' compounds (d⁰ and d¹⁰ halides and oxides, metallocenes and two carbonyls), ωB97M-V is off by a mean of 0.22 eV (2.3%), which passes the limit of 5% that was set beforehand, as do its trends. It had no case like this one, so this counts as unchecked.", "On 23 measured adiabatic ionisation energies of transition metals' compounds (small oxides, carbonyls, Cp compounds and three monofluorides), ωB97M-V is off by a mean of 0.22 eV (2.9%), which passes the limit of 5% that was set beforehand, as do its trends. It had no case like this one, so this counts as unchecked.", "On 36 measured adiabatic electron affinities of transition metals' compounds (mostly oxides and carbonyls, with only two halides), ωB97M-V is off by a mean of 0.20 eV (9.8%), which passes the limit of 12% that was set beforehand, as do its trends. It had no case like this one, so this counts as unchecked.", "On 14 measured vertical detachment energies (two thirds of them of metal halides' closed-shell anions), ωB97M-V is off by a mean of 0.13 eV (2.7%), but that is too few to judge. It gave no value for 1 more. Its mean signed error is -2.0%, and its largest is 0.22 eV. Its differences between related molecules are 17% off, and 5 of the 5 that are clearly not zero have the right sign. The other methods' mean errors are PBE0-D3(BJ) 11.1% on 14, r²SCAN-D4 15.0% on 14, B2GP-PLYP-D3(BJ) 5.4% on 14, CCSD(T) 1.2% on 14.", "On 16 measured thresholds of dissociative ionisation (of halomethanes, three hydrides and three carbonyls), ωB97M-V is off by a mean of 0.25 eV (2.1%), which passes the limit of 3% that was set beforehand, as do its trends. It had no case like this one, so this counts as unchecked.", "Vertical affinities and the other thresholds have no check of their own."], "check_of_the_search": "120 of these molecules, of up to 25 atoms, were drawn at random and calculated again from other starts, with twice the search. Of 63 main-group ones, 59 kept their ionisation energies and adiabatic affinity within 0.05 eV (about 0.5% of an ionisation energy), and in 1 a value changed by over 0.2 eV or only one search found the ion. Of 57 with a transition metal, 54 kept their ionisation energies and adiabatic affinity within 0.05 eV (about 0.5% of an ionisation energy), and in none a value changed by over 0.2 eV or only one search found the ion.", "check_in_a_second_code": "Psi4 1.11 repeated ωB97M-V's single points for 56 small molecules drawn at random, from its own first guess and with no search for the electronic state. Of 99 adiabatic ionisation energies and affinities, 88 agree within 0.02 eV (about 0.2% of an ionisation energy, or 1% of an affinity), and 9 differ by over 0.1 eV. In 8 of those Psi4's total energies are the higher, as they would be if it stopped in a higher state. The median difference is 0.3 meV. ", "doubts": ["Some of these results are doubtful; see the notes after them."], "ionisation": {"vertical_ionisation_energy": {"eV": {"ωB97M-V": 9.27, "PBE0-D3(BJ)": 9.15, "r²SCAN-D4": 9.04, "B2GP-PLYP-D3(BJ)": 9.34}, "agreement": "They agree on its sign, and span 0.30 eV (3% of ωB97M-V's).", "of_which_eV": {"spin–orbit": -0.15}}, "adiabatic_ionisation_energy": {"eV": {"ωB97M-V": 8.83, "PBE0-D3(BJ)": 8.81, "r²SCAN-D4": 8.9, "B2GP-PLYP-D3(BJ)": 8.96}, "agreement": "They agree on its sign, and span 0.15 eV (2% of ωB97M-V's).", "of_which_eV": {"zero-point": 0.0, "spin–orbit": -0.01}}, "the_ion's_relaxation_from_the_neutral's_structure_in_ωB97M-V_eV": -0.58, "the_orbital_that_is_emptied_in_ωB97M-V": {"percent_on": {"Br 4p": 88, "Ru 4d": 9}, "rms_radius_Å": 1.7, "without_that_electron_it_is_a": "doublet"}}, "attachment": {"vertical_electron_affinity": {"eV": {"ωB97M-V": 2.39, "PBE0-D3(BJ)": 2.41, "r²SCAN-D4": 2.39, "B2GP-PLYP-D3(BJ)": 2.46}, "agreement": "They agree on its sign, and span 0.07 eV (3% of ωB97M-V's).", "of_which_eV": {"spin–orbit": -0.01}}, "adiabatic_electron_affinity": {"eV": {"ωB97M-V": 2.84, "PBE0-D3(BJ)": 2.87, "r²SCAN-D4": 2.93, "B2GP-PLYP-D3(BJ)": 2.93}, "agreement": "They agree on its sign, and span 0.09 eV (3% of ωB97M-V's).", "of_which_eV": {"zero-point": 0.05, "spin–orbit": -0.01}}, "anion's_vertical_detachment_energy": {"eV": {"ωB97M-V": 3.21, "PBE0-D3(BJ)": 3.21, "r²SCAN-D4": 3.17, "B2GP-PLYP-D3(BJ)": 3.3}, "agreement": "They agree on its sign, and span 0.13 eV (4% of ωB97M-V's).", "of_which_eV": {"spin–orbit": -0.02}}, "the_ion's_relaxation_from_the_neutral's_structure_in_ωB97M-V_eV": -0.41, "the_extra_electron's_orbital_in_the_relaxed_anion_in_ωB97M-V": {"percent_on": {"Ru 4d": 45, "C 2p": 15, "C 2s": 14, "Br 4p": 13, "O 2p": 6, "beyond the free atoms' filled and partly filled shells": 6}, "rms_radius_Å": 1.9, "without_that_electron_it_is_a": "singlet"}}, "breaking": {"a_threshold_is": "The least energy that an electron has to bring, for two parts at rest in their lowest forms. An ion can appear later than that, since no barrier or rate of breaking is calculated, and attachment happens only at the molecule's resonances, which aren't calculated either. A negative threshold means that the step gives out energy. To break a bond into neutrals or an ion pair, an electron usually has to excite the molecule first, which can take several eV more than the energy given. Only the breaks that are listed were calculated, and another, such as one within a ligand or the loss of H2 or HX, may need less.", "breaks": [{"parts": [{"species": "RuBr(CO)3", "name": "bromotricarbonylruthenium", "spins": {"RuBr(CO)3": "doublet", "RuBr(CO)3⁺": "singlet", "RuBr(CO)3⁻": "singlet"}, "in_ωB97M-V_eV": {"adiabatic ionisation energy": 8.02, "adiabatic electron affinity": 2.59}}, {"species": "Br", "name": "bromine atom", "spins": {"Br": "doublet", "Br⁺": "triplet", "Br⁻": "singlet"}, "in_ωB97M-V_eV": {"adiabatic ionisation energy": 11.71, "adiabatic electron affinity": 3.23}}], "thresholds": [{"bond dissociation energy at 0 K": "RuBr2(CO)3 → RuBr(CO)3 + Br", "eV": {"ωB97M-V": 2.31, "PBE0-D3(BJ)": 2.52, "r²SCAN-D4": 2.71, "B2GP-PLYP-D3(BJ)": 2.62}, "agreement": "They agree on its sign, and span 0.40 eV (17% of ωB97M-V's).", "of_which_eV": {"zero-point": -0.06, "spin–orbit": -0.15}}, {"dissociative ionisation": "e⁻ + RuBr2(CO)3 → RuBr(CO)3⁺ + Br + 2 e⁻", "eV": {"ωB97M-V": 10.34, "PBE0-D3(BJ)": 10.49, "r²SCAN-D4": 10.59, "B2GP-PLYP-D3(BJ)": 10.57}, "agreement": "They agree on its sign, and span 0.25 eV (2% of ωB97M-V's).", "of_which_eV": {"zero-point": -0.03, "spin–orbit": -0.15}, "dissociation_energy_of_RuBr2(CO)3⁺_into_these_in_ωB97M-V_eV": 1.51}, {"dissociative ionisation": "e⁻ + RuBr2(CO)3 → RuBr(CO)3 + Br⁺ + 2 e⁻", "eV": {"ωB97M-V": 14.02, "PBE0-D3(BJ)": 14.27, "r²SCAN-D4": 14.52, "B2GP-PLYP-D3(BJ)": 14.29}, "agreement": "They agree on its sign, and span 0.50 eV (4% of ωB97M-V's).", "of_which_eV": {"zero-point": -0.06, "spin–orbit": -0.2}, "dissociation_energy_of_RuBr2(CO)3⁺_into_these_in_ωB97M-V_eV": 5.2}, {"dissociative attachment": "e⁻ + RuBr2(CO)3 → RuBr(CO)3⁻ + Br", "eV": {"ωB97M-V": -0.27, "PBE0-D3(BJ)": -0.28, "r²SCAN-D4": -0.29, "B2GP-PLYP-D3(BJ)": -0.64}, "agreement": "They agree on its sign, and span 0.37 eV (137% of ωB97M-V's).", "of_which_eV": {"zero-point": -0.06, "spin–orbit": -0.14}, "dissociation_energy_of_RuBr2(CO)3⁻_into_these_in_ωB97M-V_eV": 2.57}, {"dissociative attachment": "e⁻ + RuBr2(CO)3 → RuBr(CO)3 + Br⁻", "eV": {"ωB97M-V": -0.92, "PBE0-D3(BJ)": -0.74, "r²SCAN-D4": -0.62, "B2GP-PLYP-D3(BJ)": -0.62}, "agreement": "They agree on its sign, and span 0.30 eV (33% of ωB97M-V's).", "of_which_eV": {"zero-point": -0.06, "spin–orbit": 0.01}, "dissociation_energy_of_RuBr2(CO)3⁻_into_these_in_ωB97M-V_eV": 1.93}, {"ion pair": "e⁻ + RuBr2(CO)3 → RuBr(CO)3⁺ + Br⁻ + e⁻", "eV": {"ωB97M-V": 7.11, "PBE0-D3(BJ)": 7.23, "r²SCAN-D4": 7.26, "B2GP-PLYP-D3(BJ)": 7.33}, "agreement": "They agree on its sign, and span 0.22 eV (3% of ωB97M-V's).", "of_which_eV": {"zero-point": -0.03, "spin–orbit": 0.0}}]}, {"parts": [{"species": "RuBr2(CO)2", "name": "dibromodicarbonylruthenium", "spins": {"RuBr2(CO)2": "singlet", "RuBr2(CO)2⁺": "doublet", "RuBr2(CO)2⁻": "doublet"}, "in_ωB97M-V_eV": {"adiabatic ionisation energy": 9.07, "adiabatic electron affinity": 3.25}}, {"species": "CO", "name": "carbon monoxide", "spins": {"CO": "singlet", "CO⁺": "doublet"}, "in_ωB97M-V_eV": {"adiabatic ionisation energy": 14.21}, "notes": ["No form of CO⁻ was found that holds its electron and lies less than 1 eV above CO, in ωB97X-D3(BJ) and without zero-point energy."]}], "thresholds": [{"bond dissociation energy at 0 K": "RuBr2(CO)3 → RuBr2(CO)2 + CO", "eV": {"ωB97M-V": 1.21, "PBE0-D3(BJ)": 1.39, "r²SCAN-D4": 1.44, "B2GP-PLYP-D3(BJ)": 1.42}, "agreement": "They agree on its sign, and span 0.23 eV (19% of ωB97M-V's).", "of_which_eV": {"zero-point": -0.1, "spin–orbit": 0.0}}, {"dissociative ionisation": "e⁻ + RuBr2(CO)3 → RuBr2(CO)2⁺ + CO + 2 e⁻", "eV": {"ωB97M-V": 10.29, "PBE0-D3(BJ)": 10.37, "r²SCAN-D4": 10.38, "B2GP-PLYP-D3(BJ)": 10.4}, "agreement": "They agree on its sign, and span 0.11 eV (1% of ωB97M-V's).", "of_which_eV": {"zero-point": -0.1, "spin–orbit": -0.1}, "dissociation_energy_of_RuBr2(CO)3⁺_into_these_in_ωB97M-V_eV": 1.46}, {"dissociative ionisation": "e⁻ + RuBr2(CO)3 → RuBr2(CO)2 + CO⁺ + 2 e⁻", "eV": {"ωB97M-V": 15.43, "PBE0-D3(BJ)": 15.37, "r²SCAN-D4": 15.27, "B2GP-PLYP-D3(BJ)": 15.44}, "agreement": "They agree on its sign, and span 0.17 eV (1% of ωB97M-V's).", "of_which_eV": {"zero-point": -0.09, "spin–orbit": 0.0}, "dissociation_energy_of_RuBr2(CO)3⁺_into_these_in_ωB97M-V_eV": 6.6}, {"dissociative attachment": "e⁻ + RuBr2(CO)3 → RuBr2(CO)2⁻ + CO", "eV": {"ωB97M-V": -2.04, "PBE0-D3(BJ)": -1.78, "r²SCAN-D4": -1.68, "B2GP-PLYP-D3(BJ)": -1.84}, "agreement": "They agree on its sign, and span 0.36 eV (18% of ωB97M-V's).", "of_which_eV": {"zero-point": -0.12, "spin–orbit": 0.0}, "dissociation_energy_of_RuBr2(CO)3⁻_into_these_in_ωB97M-V_eV": 0.81}, {"ion pair": "e⁻ + RuBr2(CO)3 → RuBr2(CO)2⁻ + CO⁺ + e⁻", "eV": {"ωB97M-V": 12.18, "PBE0-D3(BJ)": 12.2, "r²SCAN-D4": 12.15, "B2GP-PLYP-D3(BJ)": 12.19}, "agreement": "They agree on its sign, and span 0.05 eV (0% of ωB97M-V's).", "of_which_eV": {"zero-point": -0.11, "spin–orbit": 0.0}}]}], "notes": ["In ωB97M-V the lowest dissociative ionisation here is e⁻ + RuBr2(CO)3 → RuBr2(CO)2⁺ + CO + 2 e⁻, at 10.29 eV. It's the lowest in the other methods too.", "In ωB97M-V the lowest dissociative attachment here is e⁻ + RuBr2(CO)3 → RuBr2(CO)2⁻ + CO, at -2.04 eV. It's the lowest in the other methods too."]}, "structures": [{"species": "RuBr2(CO)3", "spin": "singlet", "spins_relaxed": ["singlet", "triplet", "quintet"], "starts_relaxed": {"by the learned potential": 30, "by DFT": 4}, "in_ωB97X-D3(BJ)": {"parts": [{"part": "Ru", "count": 1, "Hirshfeld_charge_e": 0.36}, {"part": "Br", "count": 2, "distances_Å": {"Ru–Br": 2.446}, "Hirshfeld_charge_e": -0.26}, {"part": "CO", "count": 1, "distances_Å": {"Ru–C": 1.829}, "Hirshfeld_charge_e": 0.06}, {"part": "CO", "count": 2, "distances_Å": {"Ru–C": 1.927}, "Hirshfeld_charge_e": 0.04}], "angles_degrees": {"Br–Ru–Br": [91], "Br–Ru–C": [85, 97, 171], "C–Ru–C": [91, 98]}, "zero_point_energy_eV": 0.763, "atoms_Å": "Ru 0.000 0.000 0.000; Br -0.205 -1.298 -2.063; Br -1.267 -1.683 1.243; C 1.671 -0.573 0.471; O 2.692 -0.969 0.757; C 0.740 1.369 -1.136; O 1.178 2.154 -1.819; C -0.137 1.050 1.610; O -0.222 1.645 2.565"}}, {"species": "RuBr2(CO)3⁺", "spin": "doublet", "⟨S²⟩_in_ωB97M-V": 0.75, "spins_relaxed": ["doublet", "quartet"], "starts_relaxed": {"by the learned potential": 26, "by DFT": 4}, "in_ωB97X-D3(BJ)": {"parts": [{"part": "Ru", "count": 1, "Hirshfeld_charge_e": 0.42, "Hirshfeld_spin": 0.01}, {"part": "Br", "count": 2, "distances_Å": {"Ru–Br": 2.459}, "Hirshfeld_charge_e": 0.07, "Hirshfeld_spin": 0.49}, {"part": "CO", "count": 1, "distances_Å": {"Ru–C": 1.851}, "Hirshfeld_charge_e": 0.15, "Hirshfeld_spin": 0.0}, {"part": "CO", "count": 2, "distances_Å": {"Ru–C": 1.944}, "Hirshfeld_charge_e": 0.15, "Hirshfeld_spin": 0.0}], "angles_degrees": {"Br–Ru–Br": [69], "Br–Ru–C": [97, 98, 166], "C–Ru–C": [90, 94]}, "zero_point_energy_eV": 0.766, "atoms_Å": "Ru 0.000 0.000 0.000; Br -0.382 -1.641 -1.791; Br -1.209 -1.962 0.855; C 1.705 -0.543 0.473; O 2.730 -0.910 0.754; C 0.744 1.425 -1.093; O 1.174 2.230 -1.746; C -0.101 1.106 1.595; O -0.168 1.723 2.530"}}, {"species": "RuBr2(CO)3⁻", "spin": "doublet", "⟨S²⟩_in_ωB97M-V": 0.75, "starts_relaxed": {"by the learned potential": 22, "by DFT": 3}, "in_ωB97X-D3(BJ)": {"parts": [{"part": "Ru", "count": 1, "Hirshfeld_charge_e": 0.21, "Hirshfeld_spin": 0.63}, {"part": "Br", "count": 2, "distances_Å": {"Ru–Br": 2.546}, "Hirshfeld_charge_e": -0.42, "Hirshfeld_spin": 0.05}, {"part": "CO", "count": 1, "distances_Å": {"Ru–C": 1.93}, "Hirshfeld_charge_e": -0.1, "Hirshfeld_spin": 0.12}, {"part": "CO", "count": 2, "distances_Å": {"Ru–C": 1.869}, "Hirshfeld_charge_e": -0.14, "Hirshfeld_spin": 0.08}], "angles_degrees": {"Br–Ru–Br": [92], "Br–Ru–C": [86, 98, 99, 165], "C–Ru–C": [93, 96]}, "zero_point_energy_eV": 0.714, "atoms_Å": "Ru 0.000 0.000 0.000; Br -0.298 -1.277 -2.183; Br -1.451 -1.665 1.268; C 1.733 -0.691 0.496; O 2.801 -0.930 0.821; C 0.634 1.397 -1.069; O 1.053 2.242 -1.718; C -0.212 1.104 1.494; O -0.312 1.769 2.421"}}], "notes_on_the_results": {"doubts": ["The quartet of RuBr2(CO)2⁺ lies too close to its doublet to be sure of its spin."]}, "run_times": ["search over shapes, conformers and spins, with the learned potential OrbMol-v2, 3 runs (7 to 9 atoms): 19 to 40 s each on 4 vCPUs (AMD EPYC).", "ωB97X-D3(BJ) relaxations of a neutral species, with its vibrations, and its single points in four functionals and with spin–orbit coupling, and its ions at that structure, its Hartree–Fock orbitals and its dipole in small fields, in PySCF, 3 runs (7 to 9 atoms): 2,213 to 4,404 s each on 8 vCPUs (AMD EPYC, Intel Xeon).", "search over the ions' shapes, conformers and spins, with the learned potential OrbMol-v2, 3 runs (7 to 9 atoms): 30 to 45 s each on 4 vCPUs (AMD EPYC).", "ωB97X-D3(BJ) relaxations of a cation, with its vibrations, and its single points in four functionals and with spin–orbit coupling, in PySCF, 3 runs (7 to 9 atoms): 1,846 to 3,980 s each on 8 vCPUs (AMD EPYC).", "ωB97X-D3(BJ) relaxations of an anion, with its vibrations, and its single points in four functionals and with spin–orbit coupling, in PySCF, 3 runs (7 to 9 atoms): 2,922 to 5,144 s each on 8 vCPUs (AMD EPYC, Intel Xeon).", "ωB97X-D3(BJ) relaxations of a cation, with a single point in ωB97M-V, in PySCF (9 atoms): 227 s on 8 vCPUs (AMD EPYC).", "ωB97X-D3(BJ) relaxations of a neutral species, with its vibrations, and its single points in four functionals and with spin–orbit coupling, and its ions at that structure, its Hartree–Fock orbitals and its dipole in small fields, in PySCF, 2 runs (1 to 2 atoms): 18 to 21 s each on 4 vCPUs (AMD EPYC).", "ωB97X-D3(BJ) relaxations of a cation, with its vibrations, and its single points in four functionals and with spin–orbit coupling, in PySCF, 2 runs (1 to 2 atoms): 17 to 26 s each on 4 vCPUs (AMD EPYC).", "ωB97X-D3(BJ) relaxations of an anion, with its vibrations, and its single points in four functionals and with spin–orbit coupling, in PySCF (1 atoms): 22 s on 4 vCPUs (AMD EPYC).", "ωB97X-D3(BJ) relaxations of an anion, in PySCF (2 atoms): 14 s on 4 vCPUs (AMD EPYC)."]}